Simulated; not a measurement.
{"formula": "AgZn3InS5", "space_group": "P1", "property": "point defect", "of": {"defect": "Zn on In's site", "site": ["In", "1a", 0.4966, 0.7371, 0.1987]}, "method": {"name": "DD-RSH-CAM supercell at one k-point, with the atoms held where r²SCAN left them after a search in PBEsol, and corrected for its size", "program": "VASP 6.6.1, with our DFT code for the band gap and the permittivities, and pydefect 0.10.1 for the correction", "known_error": "This sort of defect wasn't checked systematically, but donors' levels deeper than 0.1 eV were 0.4 eV from measured ones on average, and anion vacancies' 0.2 eV."}, "notes": ["Charges from +1 to −1 were calculated, in a supercell of 80 atoms whose images lie 12.2 Å apart. There, at one mean-value k-point, away from Γ, VASP relaxed eleven defect structures with PBEsol, and then, with r²SCAN, the best at each charge that the defect held. A relaxation stops, often at its first step in the second functional, once it is predicted to gain under 4 meV more in the first or 8 meV in the second, and that gain is counted. One that runs out of steps may have up to 50 meV left. The size correction (after Kumagai and Oba) uses a static permittivity of 8.7 to 9.1 by axis. Of two sites it is on the one that is lowest at a charge of −1, by 0.11 eV in PBEsol. Its other charges were started only there, and on another site its levels may differ.", "This Zn has no valence electron left to give once the defect's charge is −1, so at +1 the further holes are on the host's atoms. Only the nearest neighbours are listed, so longer bonds may be left out.", "The remaining notes are on the crystal's structure and ground state.", "r²SCAN puts Cu's and Ag's filled d levels too high, so such a compound's gap is typically 0.6 to 1.1 eV too narrow, and can close."], "caution": "Some of these results are doubtful; see the notes after them.", "values": {"host_band_gap_eV": 3.03, "stable_charges": [1, -1], "further_charges_may_be_stable": true, "transition_levels": [{"charges": "+1/-1", "above_valence_band_eV": 0.64, "below_conduction_band_eV": 2.39}]}, "structure": {"cell": {"a": 6.433, "b": 6.788, "c": 10.397, "alpha": 70.84, "beta": 89.95, "gamma": 89.91}, "sites": [["Ag", "1a", 0, 0, 0], ["Ag", "1a", 0.498, 0.5224, 0.6046], ["Zn", "1a", 0.0013, 0.1942, 0.5921], ["Zn", "1a", 0.4951, 0.9396, 0.7926], ["Zn", "1a", 0.4966, 0.3366, 0.0077], ["Zn", "1a", 0.496, 0.1272, 0.4069], ["Zn", "1a", 0.9893, 0.3921, 0.2111], ["Zn", "1a", 0.9945, 0.8012, 0.4052], ["In", "1a", 0.4966, 0.7371, 0.1987], ["In", "1a", 0.9962, 0.603, 0.803], ["S", "1a", 0.3585, 0.8151, 0.3969], ["S", "1a", 0.3602, 0.1768, 0.5982], ["S", "1a", 0.3605, 0.3867, 0.2072], ["S", "1a", 0.3802, 0.6019, 0.8181], ["S", "1a", 0.3932, 0.0177, 0.9891], ["S", "1a", 0.8579, 0.9498, 0.785], ["S", "1a", 0.8591, 0.3456, 0.0143], ["S", "1a", 0.8622, 0.1266, 0.4004], ["S", "1a", 0.8807, 0.7168, 0.2165], ["S", "1a", 0.8926, 0.5239, 0.596]], "relaxed_in": "r²SCAN", "starting_structure": "a calculated one from the Materials Project"}, "ground_state": {"method": "r²SCAN", "program": "our DFT code", "energy_above_hull_meV_per_atom": 15, "magnetic_order": "none"}, "notes_on_the_results": {"notes": ["VASP then ran DD-RSH-CAM on three of the defect's structures and on the perfect cell, with the atoms held. Those are the states that were stable in r²SCAN or might become so, and the hybrid hasn't tested any other charge. The valence-band top is the perfect cell's highest level, moved by r²SCAN's step from its k-point to the true top, and the gap of 3.0 eV is DD-RSH-CAM's by our DFT code. DD-RSH-CAM's share of exact exchange falls from 100% at short range to 17% at long range, which is the inverse of the crystal's electronic permittivity, and is half way between at 0.4 Å.", "As the Fermi level rises through the gap, the defect's charge goes from +1 to −1. (+1/−1) lies 0.64 eV above the valence-band top and 2.39 eV below the conduction-band bottom. It takes more than one electron at once (negative U), and there the charge 0 lies 0.24 eV higher.", "Counting from the valence-band top, the study from r²SCAN's energies, in HSE06's gap of 2.4 eV, has (0/−1) at 0.35 eV. That puts (0/−1) 2.05 eV below HSE06's conduction-band bottom. That study's energy at a charge of 0 isn't plain r²SCAN's, whose self-interaction tends to spread a carrier. The trapped hole's energy is taken from its orbital, as calculated in the same structure without that carrier.", "At a charge of −1, it has 4 S at 2.33 to 2.40 Å, where In had 4 S at 2.45 to 2.51 Å. At a charge of +1, it has 4 S at 2.23 to 2.44 Å, where In had 4 S at 2.45 to 2.51 Å, and lies 0.5 Å off the site, and one S atom has moved 1.2 Å off its site, and two S have formed a bond of 2.14 Å.", "With self-interaction taken out, the study in r²SCAN traps a hole 0.35 eV from the valence-band top, at a charge of 0. Methods can differ by half an eV or more on such a carrier, even on one structure.", "No starting structure put a second hole into the first one's distortion, so a state with two may lie lower than any here, which would deepen its level or add one."]}, "run_times": {"this_property": ["Our DFT code, r²SCAN DFPT permittivity and Born charges with their ground state (20 atoms, 36 k-points, further k-points of its own for the field's response): 1.9 min on 16 vCPUs (AMD EPYC).", "Our DFT code, RPA@r²SCAN dielectric matrix at one q-point with its ground state (20 atoms, 2 k-points, 1,789 empty bands, 150 eV screening cutoff): 1.7 min on 16 vCPUs (Intel Xeon).", "Our DFT code, DD-RSH-CAM single point (20 atoms, 24 k-points): 98 s on 32 vCPUs (AMD EPYC).", "Our DFT code, r²SCAN single point (20 atoms, 24 k-points): 15 s on 4 vCPUs (AMD EPYC).", "Our DFT code, HSE06 single point (20 atoms, 24 k-points): 79 s on 32 vCPUs (AMD EPYC).", "Our DFT code, r²SCAN single point with band energies (20 atoms, 54 k-points, bands at 4 k-points): 31 s on 4 vCPUs (AMD EPYC).", "Our DFT code, r²SCAN DFPT Γ-point phonons, permittivity and Born charges with their ground state (20 atoms, 36 k-points, further k-points of its own for the field's response): 11 s on one H100 GPU.", "pydefect, finite-size charge corrections, 18 runs: 1 to 2 s each on 4 vCPUs, summing to 35 s.", "Its runs, timed or not, include those on the perfect crystal, and the semilocal search for the defect's structures."]}}